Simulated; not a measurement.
{"material": "amorphous Ba₂Y₂O₅ on InP", "family": "amorphous insulators on silicon, germanium and other cubic channels", "design": {"channel": "InP", "host": "Y", "guest": "Ba", "share": 0.5, "nitrogen": 0}, "what": "one periodic stack of amorphous Ba₂Y₂O₅ and InP(001), with two interfaces", "formula": "Ba28In48Y28O82P40", "method": "A stack is periodic, with two abrupt interfaces on InP(001), and has no native oxide, interlayer, hydrogen or fixed charge. Both of the channel's faces end in In. The insulator has just enough extra anions to take the electrons of the faces' cut bonds. The insulator was melted and quenched between the faces by the learned potential PET-MAD, with every mass set to 25 u, under restraints that keep the channel whole, its back bonds free of anions, the anions apart and the film unpolarised. Then r²SCAN relaxed it for up to about eight steps at one k-point, with the channel's inner planes held, and lined up the two sides by the potentials at their atoms. The insulator's edges are medians over 6 cells of the glass alone, which PET-MAD quenched and r²SCAN relaxed. They are from PBE0 with 1/ε∞ of exact exchange, in one snapshot of PET-MAD's zero-point and 300 K vibrations. The channel's edges are HSE06's at r²SCAN's lattice, with the valence edge raised as spin–orbit coupling raises r²SCAN's. The code is our DFT code, but for the channel's lattice and spin–orbit shift and the glass's ε∞, which are VASP's.", "check_against_measurements": {"summary": "This method failed its check, against internal photoemission from one group on 12 channels and photoemission from seven groups on silicon. Between channels, a change in the insulator's conduction edge over the channel's valence edge was 0.68 eV off (root mean square), where 0.5 was allowed and predicting no change gives 0.70. A change of insulator was 0.69 eV off for electrons, against 0.64, and 0.87 for holes, against 0.92. Without silica, both were about twice as far off as predicting no change. Against internal photoemission, the conduction edges of insulators other than silica lay 0.5 eV too low on silicon, on average, and 0.5 eV too high on germanium. Barriers for holes were 0.7 eV too high on average, and Al₂O₃'s and HfO₂'s on silicon 0.9 to 2.3 eV too high. Nine of the alloy channels weren't compared, SiGe among them. The channel's gap, which the barrier for electrons subtracts, is unchecked, as are the density, the permittivity and the bonds.", "properties": {}}, "caveats": ["The potential feels no long-range field, and it sets where the ions near the interface end up, and so the interface's dipole. Melting eight pairs again in r²SCAN moved their mean barriers by up to 0.7 eV, and the standard errors leave that out.", "A stack has a gap if r²SCAN gives it over 0.3 eV at its one k-point. The others are averaged in, and the mean is unsound if they are the majority.", "By our own rule, a cell is partly crystallised if its cations' strongest Bragg peak is over half a perfect crystal's. Glassy ones have 0.15 to 0.4 of it, and some lie between.", "The hybrid's gaps of these glasses can miss those of real films by about 2 eV either way. Silica's is 9.9 eV against a measured 8.9 (Afanas'ev and Stesmans, 2000)."], "this_stack": {"electron_barrier_ev": 2.12, "hole_barrier_ev": 1.064, "r2scan_gap_at_one_k_point_ev": 1.609}, "mean_of_all_stacks": {"electron_barrier_ev": 1.801, "hole_barrier_ev": 1.383, "percent_with_a_gap": 100.0}, "partly_crystallised": false, "strongest_bragg_peak_of_the_cations": 0.236, "mean_atom_of_the_channel_faces": {"bonds_to_insulator_anions": 2.188, "bonds_to_insulator_cations": 0.0, "bonds_along_the_face": 0.0, "share_with_under_four_bonds": 0.0}, "largest_force_left_ev_angstrom": 0.197, "quench_ps": 13.8, "structure_from_learned_potential": {"lattice_angstrom": [[11.81, 0.0, 0.0], [0.0, 11.81, 0.0], [0.0, 0.0, 37.738]], "sites_fractional": [["In", 0.0322, 0.0077, 0.3906], ["In", 0.2524, 0.2461, 0.3863], ["In", 0.9882, 0.4994, 0.3901], ["In", 0.281, 0.7776, 0.3855], ["In", 0.5018, 0.9812, 0.4098], ["In", 0.7438, 0.2785, 0.3968], ["In", 0.527, 0.5277, 0.3905], ["In", 0.7443, 0.7501, 0.3913], ["P", 0.1267, 0.3836, 0.353], ["P", 0.3961, 0.1238, 0.3556], ["P", 0.1305, 0.876, 0.3483], ["P", 0.3866, 0.6305, 0.3508], ["P", 0.6243, 0.3804, 0.3513], ["P", 0.8729, 0.1287, 0.3604], ["P", 0.6239, 0.888, 0.357], ["P", 0.8771, 0.6321, 0.3508], ["In", 0.9969, 0.2488, 0.3148], ["In", 0.2614, 0.0108, 0.3136], ["In", 0.0025, 0.7523, 0.3115], ["In", 0.2548, 0.5058, 0.3127], ["In", 0.5008, 0.251, 0.313], ["In", 0.7527, 0.0052, 0.3158], ["In", 0.5102, 0.7607, 0.3129], ["In", 0.7534, 0.5026, 0.3125], ["P", 0.125, 0.125, 0.2738], ["P", 0.375, 0.375, 0.2738], ["P", 0.125, 0.625, 0.2738], ["P", 0.375, 0.875, 0.2738], ["P", 0.625, 0.125, 0.2738], ["P", 0.875, 0.375, 0.2738], ["P", 0.625, 0.625, 0.2738], ["P", 0.875, 0.875, 0.2738], ["In", 0.0, 0.0, 0.2347], ["In", 0.25, 0.25, 0.2347], ["In", 0.0, 0.5, 0.2347], ["In", 0.25, 0.75, 0.2347], ["In", 0.5, 0.0, 0.2347], ["In", 0.75, 0.25, 0.2347], ["In", 0.5, 0.5, 0.2347], ["In", 0.75, 0.75, 0.2347], ["P", 0.125, 0.375, 0.1956], ["P", 0.375, 0.125, 0.1956], ["P", 0.125, 0.875, 0.1956], ["P", 0.375, 0.625, 0.1956], ["P", 0.625, 0.375, 0.1956], ["P", 0.875, 0.125, 0.1956], ["P", 0.625, 0.875, 0.1956], ["P", 0.875, 0.625, 0.1956], ["In", 0.0, 0.25, 0.1565], ["In", 0.25, 0.0, 0.1565], ["In", 0.0, 0.75, 0.1565], ["In", 0.25, 0.5, 0.1565], ["In", 0.5, 0.25, 0.1565], ["In", 0.75, 0.0, 0.1565], ["In", 0.5, 0.75, 0.1565], ["In", 0.75, 0.5, 0.1565], ["P", 0.125, 0.125, 0.1174], ["P", 0.375, 0.375, 0.1174], ["P", 0.125, 0.625, 0.1174], ["P", 0.375, 0.875, 0.1174], ["P", 0.625, 0.125, 0.1174], ["P", 0.875, 0.375, 0.1174], ["P", 0.625, 0.625, 0.1174], ["P", 0.875, 0.875, 0.1174], ["In", 0.0046, 0.9967, 0.077], ["In", 0.2541, 0.2469, 0.0809], ["In", 0.9896, 0.51, 0.0798], ["In", 0.2537, 0.7469, 0.0768], ["In", 0.5045, 0.9943, 0.0783], ["In", 0.7552, 0.2478, 0.0782], ["In", 0.4987, 0.501, 0.0777], ["In", 0.7545, 0.7482, 0.077], ["P", 0.1251, 0.3818, 0.0487], ["P", 0.3771, 0.1225, 0.0414], ["P", 0.128, 0.8633, 0.0358], ["P", 0.3813, 0.6246, 0.0324], ["P", 0.6214, 0.3716, 0.04], ["P", 0.9001, 0.1441, 0.0395], ["P", 0.6303, 0.8716, 0.0349], ["P", 0.8863, 0.6346, 0.0346], ["In", 0.0715, 0.2558, 0.9987], ["In", 0.2479, 0.0059, 0.0023], ["In", 0.0369, 0.7299, 0.9862], ["In", 0.2419, 0.4841, 0.0032], ["In", 0.5122, 0.229, 0.0019], ["In", 0.7615, 0.022, 0.0085], ["In", 0.531, 0.726, 0.9925], ["In", 0.7467, 0.5025, 0.0049], ["O", 0.863, 0.0547, 0.8264], ["Y", 0.7833, 0.5323, 0.7273], ["Ba", 0.6142, 0.7767, 0.7737], ["Ba", 0.5798, 0.4195, 0.9289], ["O", 0.1848, 0.6909, 0.7644], ["Ba", 0.3052, 0.3783, 0.658], ["Y", 0.059, 0.5432, 0.5067], ["O", 0.2422, 0.5019, 0.4975], ["O", 0.0146, 0.6883, 0.8355], ["Y", 0.9406, 0.7375, 0.5517], ["Y", 0.5052, 0.9483, 0.4964], ["Y", 0.2781, 0.6925, 0.7157], ["O", 0.6931, 0.6044, 0.6789], ["Ba", 0.0193, 0.2642, 0.447], ["O", 0.3034, 0.7306, 0.5867], ["Y", 0.7117, 0.2043, 0.4933], ["Ba", 0.8271, 0.5949, 0.8317], ["O", 0.489, 0.8806, 0.645], ["O", 0.8016, 0.795, 0.8061], ["O", 0.5605, 0.6114, 0.5803], ["O", 0.7819, 0.9378, 0.6209], ["O", 0.1232, 0.0223, 0.5782], ["O", 0.2267, 0.721, 0.8846], ["O", 0.6549, 0.0461, 0.5136], ["O", 0.1334, 0.0992, 0.8981], ["O", 0.8682, 0.3912, 0.4134], ["Y", 0.7913, 0.895, 0.8518], ["Y", 0.2465, 0.0247, 0.4539], ["O", 0.8616, 0.1392, 0.4716], ["O", 0.2657, 0.3226, 0.4377], ["Ba", 0.6833, 0.4929, 0.5417], ["Y", 0.038, 0.044, 0.847], ["O", 0.5084, 0.5363, 0.8779], ["O", 0.2121, 0.6852, 0.4263], ["O", 0.0619, 0.9331, 0.4401], ["O", 0.8615, 0.7497, 0.433], ["O", 0.8387, 0.0097, 0.9588], ["Ba", 0.2761, 0.4958, 0.8666], ["Ba", 0.2838, 0.194, 0.8312], ["O", 0.733, 0.3063, 0.8259], ["O", 0.646, 0.287, 0.4436], ["O", 0.4484, 0.7453, 0.7296], ["O", 0.8956, 0.3854, 0.7352], ["O", 0.6027, 0.9056, 0.4492], ["O", 0.9957, 0.2955, 0.9507], ["O", 0.6592, 0.1453, 0.9846], ["Ba", 0.2641, 0.96, 0.65], ["O", 0.4652, 0.3965, 0.6105], ["O", 0.3545, 0.3744, 0.8177], ["O", 0.693, 0.8585, 0.7028], ["O", 0.9027, 0.1643, 0.899], ["O", 0.8644, 0.5914, 0.5235], ["Ba", 0.9492, 0.2477, 0.6774], ["O", 0.4898, 0.7706, 0.8321], ["O", 0.2261, 0.3, 0.5667], ["O", 0.0546, 0.0646, 0.6507], ["O", 0.99, 0.7896, 0.6065], ["Ba", 0.2946, 0.7963, 0.9403], ["Y", 0.9621, 0.9793, 0.6087], ["O", 0.2221, 0.5268, 0.6996], ["O", 0.4503, 0.2465, 0.9512], ["O", 0.4443, 0.4735, 0.4351], ["O", 0.0873, 0.8486, 0.9477], ["Y", 0.0541, 0.2829, 0.8885], ["O", 0.1852, 0.7916, 0.6792], ["O", 0.1307, 0.5828, 0.9739], ["Y", 0.2311, 0.3048, 0.5103], ["O", 0.9395, 0.6689, 0.94], ["O", 0.6297, 0.1195, 0.5935], ["O", 0.7651, 0.2936, 0.5383], ["O", 0.69, 0.5628, 0.7753], ["Y", 0.2661, 0.5143, 0.442], ["Y", 0.4744, 0.7663, 0.5989], ["Y", 0.0121, 0.0119, 0.9328], ["Y", 0.7511, 0.1674, 0.8634], ["O", 0.0458, 0.7435, 0.5012], ["O", 0.1463, 0.1274, 0.4086], ["Ba", 0.2032, 0.8562, 0.5421], ["Y", 0.9798, 0.4875, 0.9456], ["Y", 0.0471, 0.7501, 0.4447], ["O", 0.8668, 0.9139, 0.5451], ["O", 0.5395, 0.875, 0.5525], ["O", 0.9588, 0.9036, 0.8839], ["O", 0.3413, 0.9122, 0.4127], ["Ba", 0.3517, 0.521, 0.5623], ["O", 0.9346, 0.1832, 0.5934], ["O", 0.8013, 0.4146, 0.9604], ["O", 0.0601, 0.2315, 0.8325], ["O", 0.748, 0.4391, 0.6018], ["O", 0.9211, 0.6465, 0.7308], ["O", 0.0361, 0.5412, 0.4435], ["O", 0.3252, 0.9295, 0.4962], ["Ba", 0.8121, 0.9286, 0.4725], ["O", 0.0942, 0.3527, 0.6361], ["O", 0.0302, 0.4702, 0.8932], ["Ba", 0.0847, 0.5051, 0.7474], ["Y", 0.553, 0.75, 0.6839], ["O", 0.2298, 0.3318, 0.9763], ["Ba", 0.9885, 0.1259, 0.529], ["O", 0.3051, 0.1708, 0.6342], ["Ba", 0.9968, 0.8056, 0.7752], ["O", 0.6517, 0.6207, 0.4134], ["O", 0.2449, 0.2994, 0.8919], ["Ba", 0.1444, 0.656, 0.6289], ["O", 0.1559, 0.9675, 0.8137], ["Ba", 0.8544, 0.7723, 0.6723], ["Ba", 0.9748, 0.4127, 0.5805], ["O", 0.6776, 0.2385, 0.9117], ["Ba", 0.7667, 0.7852, 0.9437], ["O", 0.5209, 0.789, 0.9398], ["Ba", 0.4359, 0.2067, 0.579], ["O", 0.1266, 0.1056, 0.9766], ["Y", 0.1421, 0.189, 0.609], ["O", 0.0442, 0.3601, 0.5112], ["O", 0.7289, 0.7339, 0.8806], ["O", 0.4375, 0.0973, 0.4501], ["Ba", 0.6451, 0.0388, 0.6623], ["O", 0.7595, 0.2255, 0.6572], ["Y", 0.0446, 0.7313, 0.8892], ["Y", 0.8127, 0.2225, 0.9487], ["O", 0.6446, 0.608, 0.9748], ["Y", 0.5946, 0.5157, 0.6291], ["Y", 0.7577, 0.248, 0.6003], ["Y", 0.4557, 0.2878, 0.453], ["Ba", 0.2752, 0.7893, 0.8177], ["Ba", 0.7933, 0.5477, 0.4559], ["O", 0.4648, 0.6367, 0.6469], ["O", 0.1685, 0.1457, 0.4904], ["Y", 0.6928, 0.9673, 0.568], ["Ba", 0.8864, 0.2452, 0.7864], ["O", 0.0774, 0.596, 0.5622], ["O", 0.3378, 0.0108, 0.9549], ["Y", 0.5466, 0.7131, 0.8804], ["Y", 0.2718, 0.195, 0.9388], ["Ba", 0.5576, 0.4363, 0.8144], ["O", 0.4272, 0.303, 0.508], ["O", 0.6564, 0.0093, 0.8718], ["Ba", 0.5537, 0.0468, 0.9295]]}, "structure_after_r2scan": {"lattice_angstrom": [[11.81, 0.0, 0.0], [0.0, 11.81, 0.0], [0.0, 0.0, 37.738]], "sites_fractional": [["In", 0.0255, 0.9953, 0.39], ["In", 0.2445, 0.235, 0.3869], ["In", 0.9803, 0.4868, 0.3901], ["In", 0.2699, 0.7672, 0.3849], ["In", 0.4927, 0.9712, 0.4096], ["In", 0.7343, 0.2683, 0.3969], ["In", 0.515, 0.5189, 0.3894], ["In", 0.7351, 0.7398, 0.3908], ["P", 0.1242, 0.3777, 0.3529], ["P", 0.3918, 0.1176, 0.3557], ["P", 0.1265, 0.8709, 0.3466], ["P", 0.3822, 0.6275, 0.3493], ["P", 0.6192, 0.3743, 0.3509], ["P", 0.8682, 0.1225, 0.3602], ["P", 0.6205, 0.8841, 0.3568], ["P", 0.8733, 0.6249, 0.3509], ["In", 0.9936, 0.2449, 0.3153], ["In", 0.2584, 0.0074, 0.3138], ["In", 0.9968, 0.7462, 0.3114], ["In", 0.2506, 0.5014, 0.3127], ["In", 0.4956, 0.2456, 0.3132], ["In", 0.7497, 0.0013, 0.3157], ["In", 0.5079, 0.7583, 0.313], ["In", 0.749, 0.4977, 0.3128], ["P", 0.125, 0.125, 0.2738], ["P", 0.375, 0.375, 0.2738], ["P", 0.125, 0.625, 0.2738], ["P", 0.375, 0.875, 0.2738], ["P", 0.625, 0.125, 0.2738], ["P", 0.875, 0.375, 0.2738], ["P", 0.625, 0.625, 0.2738], ["P", 0.875, 0.875, 0.2738], ["In", 0.0, 0.0, 0.2347], ["In", 0.25, 0.25, 0.2347], ["In", 0.0, 0.5, 0.2347], ["In", 0.25, 0.75, 0.2347], ["In", 0.5, 0.0, 0.2347], ["In", 0.75, 0.25, 0.2347], ["In", 0.5, 0.5, 0.2347], ["In", 0.75, 0.75, 0.2347], ["P", 0.125, 0.375, 0.1956], ["P", 0.375, 0.125, 0.1956], ["P", 0.125, 0.875, 0.1956], ["P", 0.375, 0.625, 0.1956], ["P", 0.625, 0.375, 0.1956], ["P", 0.875, 0.125, 0.1956], ["P", 0.625, 0.875, 0.1956], ["P", 0.875, 0.625, 0.1956], ["In", 0.0, 0.25, 0.1565], ["In", 0.25, 0.0, 0.1565], ["In", 0.0, 0.75, 0.1565], ["In", 0.25, 0.5, 0.1565], ["In", 0.5, 0.25, 0.1565], ["In", 0.75, 0.0, 0.1565], ["In", 0.5, 0.75, 0.1565], ["In", 0.75, 0.5, 0.1565], ["P", 0.125, 0.125, 0.1174], ["P", 0.375, 0.375, 0.1174], ["P", 0.125, 0.625, 0.1174], ["P", 0.375, 0.875, 0.1174], ["P", 0.625, 0.125, 0.1174], ["P", 0.875, 0.375, 0.1174], ["P", 0.625, 0.625, 0.1174], ["P", 0.875, 0.875, 0.1174], ["In", 0.0033, 0.9975, 0.0771], ["In", 0.2523, 0.2482, 0.0806], ["In", 0.9875, 0.5113, 0.0799], ["In", 0.2501, 0.7491, 0.0763], ["In", 0.5024, 0.9948, 0.0779], ["In", 0.7515, 0.2511, 0.0781], ["In", 0.4953, 0.5034, 0.0771], ["In", 0.7506, 0.7499, 0.0765], ["P", 0.1185, 0.3788, 0.0486], ["P", 0.3703, 0.1195, 0.0412], ["P", 0.1191, 0.8608, 0.0357], ["P", 0.3723, 0.6219, 0.0314], ["P", 0.6148, 0.3713, 0.0394], ["P", 0.8951, 0.1444, 0.0401], ["P", 0.6223, 0.8685, 0.0342], ["P", 0.8776, 0.6298, 0.0346], ["In", 0.0593, 0.2554, 0.998], ["In", 0.2396, 0.0024, 0.0018], ["In", 0.0183, 0.7235, 0.9868], ["In", 0.2273, 0.4838, 0.002], ["In", 0.5026, 0.2287, 0.0017], ["In", 0.7534, 0.0219, 0.01], ["In", 0.5197, 0.722, 0.9906], ["In", 0.735, 0.5034, 0.0024], ["O", 0.8492, 0.0253, 0.8263], ["Y", 0.751, 0.4998, 0.7271], ["Ba", 0.5742, 0.7444, 0.7735], ["Ba", 0.5677, 0.4075, 0.9278], ["O", 0.141, 0.6718, 0.7667], ["Ba", 0.2818, 0.3514, 0.6594], ["Y", 0.0424, 0.5217, 0.5062], ["O", 0.2258, 0.4829, 0.4973], ["O", 0.9537, 0.7248, 0.839], ["Y", 0.9234, 0.7116, 0.5513], ["Y", 0.4948, 0.9169, 0.4967], ["Y", 0.2394, 0.667, 0.7183], ["O", 0.6616, 0.5666, 0.6781], ["Ba", 0.0035, 0.2427, 0.4472], ["O", 0.2883, 0.6983, 0.5824], ["Y", 0.6957, 0.1776, 0.4928], ["Ba", 0.8052, 0.5751, 0.8296], ["O", 0.4656, 0.848, 0.6432], ["O", 0.7628, 0.7733, 0.7996], ["O", 0.5422, 0.5757, 0.5782], ["O", 0.763, 0.902, 0.62], ["O", 0.1002, 0.9911, 0.5775], ["O", 0.1969, 0.7115, 0.8826], ["O", 0.6396, 0.0193, 0.5135], ["O", 0.1182, 0.0952, 0.8988], ["O", 0.8599, 0.3793, 0.4127], ["Y", 0.7949, 0.8564, 0.8483], ["Y", 0.2387, 0.0109, 0.4533], ["O", 0.8452, 0.1143, 0.4704], ["O", 0.2544, 0.3076, 0.4384], ["Ba", 0.6707, 0.4602, 0.5412], ["Y", 0.0205, 0.0323, 0.8495], ["O", 0.4891, 0.5244, 0.8778], ["O", 0.2007, 0.6687, 0.4239], ["O", 0.057, 0.915, 0.4383], ["O", 0.8534, 0.7336, 0.4319], ["O", 0.8295, 0.012, 0.9604], ["Ba", 0.2667, 0.4897, 0.8656], ["Ba", 0.2547, 0.1826, 0.8306], ["O", 0.7004, 0.2559, 0.8254], ["O", 0.6369, 0.275, 0.4439], ["O", 0.4098, 0.7256, 0.7267], ["O", 0.8662, 0.3558, 0.7348], ["O", 0.5904, 0.8872, 0.4478], ["O", 0.9812, 0.2902, 0.9499], ["O", 0.6483, 0.1419, 0.9853], ["Ba", 0.2524, 0.9382, 0.6589], ["O", 0.4435, 0.3618, 0.6117], ["O", 0.3329, 0.3657, 0.8161], ["O", 0.6642, 0.8204, 0.7], ["O", 0.8895, 0.1531, 0.8988], ["O", 0.8466, 0.5691, 0.5209], ["Ba", 0.9292, 0.2171, 0.6775], ["O", 0.4565, 0.7563, 0.8328], ["O", 0.2027, 0.2638, 0.5654], ["O", 0.0415, 0.0344, 0.6517], ["O", 0.9707, 0.7594, 0.6057], ["Ba", 0.2773, 0.7917, 0.9373], ["Y", 0.9458, 0.9489, 0.61], ["O", 0.1931, 0.5001, 0.7009], ["O", 0.4367, 0.2398, 0.9512], ["O", 0.4294, 0.4598, 0.4328], ["O", 0.0719, 0.8404, 0.9488], ["Y", 0.0342, 0.2773, 0.8882], ["O", 0.1572, 0.7642, 0.6793], ["O", 0.1138, 0.5788, 0.9723], ["Y", 0.2145, 0.283, 0.5097], ["O", 0.9158, 0.6641, 0.9415], ["O", 0.6113, 0.0869, 0.593], ["O", 0.7547, 0.2584, 0.5384], ["O", 0.66, 0.5304, 0.7755], ["Y", 0.2507, 0.499, 0.4422], ["Y", 0.4569, 0.7331, 0.5969], ["Y", 0.0012, 0.0078, 0.9349], ["Y", 0.7366, 0.1286, 0.8656], ["O", 0.032, 0.7228, 0.5009], ["O", 0.1392, 0.1145, 0.4078], ["Ba", 0.1901, 0.8336, 0.5412], ["Y", 0.9602, 0.4824, 0.9445], ["Y", 0.0372, 0.7327, 0.4445], ["O", 0.8496, 0.8866, 0.5439], ["O", 0.5293, 0.8398, 0.5503], ["O", 0.9426, 0.8985, 0.8889], ["O", 0.334, 0.899, 0.4121], ["Ba", 0.3361, 0.4882, 0.562], ["O", 0.9161, 0.1477, 0.594], ["O", 0.7849, 0.4078, 0.9588], ["O", 0.0327, 0.2186, 0.8331], ["O", 0.728, 0.4049, 0.6016], ["O", 0.888, 0.6151, 0.7303], ["O", 0.0287, 0.5257, 0.4431], ["O", 0.3152, 0.9167, 0.4961], ["Ba", 0.7992, 0.9037, 0.4735], ["O", 0.0754, 0.3187, 0.6357], ["O", 0.9998, 0.4669, 0.891], ["Ba", 0.0519, 0.4757, 0.7477], ["Y", 0.521, 0.7161, 0.6824], ["O", 0.2142, 0.3335, 0.9741], ["Ba", 0.9738, 0.0998, 0.5294], ["O", 0.2872, 0.1413, 0.6351], ["Ba", 0.953, 0.7854, 0.7683], ["O", 0.6388, 0.6127, 0.4122], ["O", 0.2236, 0.296, 0.8911], ["Ba", 0.1316, 0.6332, 0.6273], ["O", 0.1518, 0.9766, 0.8167], ["Ba", 0.8217, 0.7308, 0.6678], ["Ba", 0.9613, 0.3802, 0.5799], ["O", 0.6613, 0.2182, 0.9111], ["Ba", 0.7494, 0.7969, 0.9379], ["O", 0.5035, 0.7822, 0.938], ["Ba", 0.4167, 0.1762, 0.5802], ["O", 0.118, 0.1042, 0.9771], ["Y", 0.1242, 0.1549, 0.6096], ["O", 0.0288, 0.3385, 0.5097], ["O", 0.7122, 0.7039, 0.877], ["O", 0.4258, 0.0896, 0.4477], ["Ba", 0.6234, 0.003, 0.661], ["O", 0.7421, 0.1863, 0.6565], ["Y", 0.0183, 0.7252, 0.892], ["Y", 0.798, 0.2135, 0.948], ["O", 0.6338, 0.6071, 0.9721], ["Y", 0.5731, 0.482, 0.6281], ["Y", 0.7403, 0.2144, 0.6002], ["Y", 0.444, 0.2778, 0.4535], ["Ba", 0.2434, 0.7854, 0.8178], ["Ba", 0.7779, 0.5325, 0.4551], ["O", 0.4404, 0.605, 0.6432], ["O", 0.152, 0.1263, 0.4888], ["Y", 0.6781, 0.9369, 0.5674], ["Ba", 0.8589, 0.2148, 0.7869], ["O", 0.0553, 0.5675, 0.5618], ["O", 0.3221, 0.004, 0.9532], ["Y", 0.5303, 0.7023, 0.8796], ["Y", 0.256, 0.1932, 0.9381], ["Ba", 0.5388, 0.4025, 0.8156], ["O", 0.4122, 0.2914, 0.5082], ["O", 0.6666, 0.9616, 0.8807], ["Ba", 0.5376, 0.0352, 0.9326]]}, "definitions": "The barrier for holes is the channel's valence edge less the insulator's, and that for electrons is the insulator's conduction edge less the channel's. By our own rule, the glass's valence edge passes over one filled level for every 20 anions, which in oxides usually puts it 0.2 to 0.7 eV under the highest, and with nitrogen can put it further. Its conduction edge passes over up to as many empty levels that are spread over fewer than ten atoms.", "run_times": ["r²SCAN and HSE06 on the channel's crystal in our DFT code (8 atoms): 28 s on 16 vCPUs (AMD EPYC).", "melt, quench and vibrations of the glass with PET-MAD, 6 runs (90 atoms): 1,698 to 1,797 s each on 4 vCPUs (AMD EPYC).", "r²SCAN relaxation of the glass in our DFT code, 6 runs (90 atoms): 256 to 792 s each on 16 vCPUs (AMD EPYC, Intel Xeon).", "levels of the glass in our DFT code, once with HSE06 and twice with dielectric-dependent PBE0, 6 runs (90 atoms): 210 to 489 s each on 16 vCPUs (AMD EPYC).", "melt and quench of the insulator on the channel with PET-MAD, 10 runs (226 atoms): 480 to 1,167 s each on 16 vCPUs (AMD EPYC, Intel Xeon).", "r²SCAN relaxation of the stack in our DFT code, 10 runs (226 atoms): 223 to 738 s each on 16 vCPUs (AMD EPYC, Intel Xeon)."]}